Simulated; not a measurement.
{"formula": "RuO3", "space_group": "P6_322", "property": "orbital make-up of the electronic states", "method": {"name": "r²SCAN, with Löwdin's projections of the states", "program": "our DFT code", "known_error": "In our tests on 61 crystals, our DFT code and VASP agreed within 0.05 eV on a centre and 1 point on a share nine times in ten, but another choice of orbitals often changes a share by 10 to 60% of itself, and typically moves a centre by 0.1 eV, or by 0.3 for an early metal's d and 0.7 for a metal's p."}, "notes": ["Our DFT code projects the states on free atoms' orbitals, made orthogonal by Löwdin's method, and our own script averages over energy, so counts and shares are approximate.", "A shell's centre is the mean energy of the middle 80% of its filled states, over all its element's atoms, and its marks are the means around their 10% and 90% points. Its count includes its share of the bonds, so a formally empty shell has one too.", "What a shell has below the lowest energy that is counted, as in the 2s bands of N, O and F, is left out, so its count can be short.", "Energies are from the Fermi level, and states are counted down to −12 eV. A shell may have gaps between its marks, so its centre is a mean and needn't be a level. Weight in a distant band can pull a mark far out, and the centre too.", "Densities of states are of both spins, and are converged to about 5%, except beside narrow peaks and in dips. Those at the Fermi level are averaged over about 0.1 eV, so beside a steep edge they take in its tail.", "The rest of the states lies in shells that aren't named, such as most elements' outer s, or in no orbital, as between the atoms. Most metals' empty p shells aren't projected on, so their neighbours' counts and shares take in part of that weight."], "structure": {"cell": {"a": 4.721, "c": 4.34}, "sites": [["Ru", "2c", "1/3", "2/3", 0.25], ["O", "6g", 0.35, 0, 0]], "relaxed_in": "r²SCAN", "starting_structure": "a calculated one from the Alexandria database"}, "values": {"filled_shells": {"Ru 4d": {"electrons_per_atom": 5.5, "centre_eV": -4.9, "lower_mark_eV": -7.7, "upper_mark_eV": -0.8}, "O 2p": {"electrons_per_atom": 4.6, "centre_eV": -3.84, "lower_mark_eV": -7.2, "upper_mark_eV": -1.3}}, "states_at_the_fermi_level_per_eV_per_atom": 0.33, "mean_states_per_eV_per_atom_in_ranges_from_the_fermi_level": {"−1.5 to 0 eV": 0.38, "−0.3 to 0 eV": 0.48, "0 to 0.3 eV": 0.38, "0 to 1.5 eV": 0.66}, "shares_at_the_fermi_level_percent": {"O 2p": 53, "Ru 4d": 45, "the rest": 2}, "states_at_the_fermi_level_per_eV_per_atom_of_its_element": {"Ru 4d": 0.59, "O 2p": 0.23}}, "ground_state": {"method": "r²SCAN", "program": "our DFT code", "energy_above_hull_meV_per_atom": 79, "magnetic_order": "none"}, "notes_on_the_results": {"notes": ["Within 1.5 eV of the Fermi level the density of states, per eV and atom and averaged over about 0.1 eV, is highest (0.98) at +1.05 eV. It stays above half of that from +0.23 to +1.43 eV. Within 1.5 eV of the Fermi level it is lowest (0.20) at −1.25 eV."]}, "run_times": {"this_property": ["Our DFT code, r²SCAN single point with density of states (8 atoms, 648 k-points, 3,840-point k-mesh for the density of states): 27 s on 4 vCPUs (AMD EPYC)."]}}